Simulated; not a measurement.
{"formula": "RbMnAsO", "space_group": "Pmc2_1", "property": "refractive index and optical absorption", "method": {"name": "r²SCAN by independent particles, moved to HSE06's gap, without excitons, local fields, phonons or spin–orbit coupling", "program": "dft", "known_error": "We have no test on magnets, and in our tests on 54 other crystals with direct gaps over 1.2 eV, it missed the refractive index measured below the gap by 3% on average."}, "notes": ["In a magnet one shift for all transitions is crude, and those within an ion's own shell, which colour many such crystals, are missing.", "HSE06 can hold up moments and open a false gap in a compound that is really a metal, as many with one d electron or a mixed valence are.", "The onsets share the error of HSE06's gap. In our tests on 44 magnetic insulators of 3d metals, HSE06 missed the measured gap, mostly an edge of absorption, by 0.7 eV on average, and was usually too wide.", "The remaining notes are on the crystal's structure and ground state.", "r²SCAN can choose the wrong magnetic order, or give one to a crystal that really has none."], "caution": "The crystal's structure or ground state is in some doubt; see the notes after the results.", "structure": {"cell": {"a": 3.245, "b": 6.677, "c": 8.215}, "sites": [["Rb", "2a", 0, 0.1368, 0], ["Mn", "2b", 0.5, 0.3404, 0.365], ["As", "2b", 0.5, 0.3868, 0.6605], ["O", "2a", 0, 0.2186, 0.3298]], "relaxed_in": "r²SCAN", "starting_structure": "a calculated one from the Open Quantum Materials Database"}, "values": {"refractive_index_at_long_wavelengths": 4.06, "electronic_permittivity": 18.1, "refractive_index_at_589_nm": 2.27, "refractive_index_at_589_nm_by_polarisation": {"along a": 2.19, "along b": 2.65, "along c": 1.99}, "birefringence_at_long_wavelengths": 3.087, "birefringence_at_589_nm": 0.657, "abbe_number": null, "onset_of_direct_absorption_at_1_per_μm_eV": 0.67, "onset_above_band_gap_eV": 0.03, "onset_of_direct_absorption_at_10_per_μm_eV": 0.72, "direct_absorption_at_589_nm_per_μm": 42, "efficiency_of_an_ideal_solar_cell_0.5_μm_thick_by_direct_absorption_percent": 20.5}, "ground_state": {"method": "r²SCAN", "program": "dft", "energy_above_hull_meV_per_atom": 222, "magnetic_order": "antiferromagnetic"}, "notes_on_the_results": {"notes": ["Every transition is moved up by 0.26 eV, which makes the least direct gap 0.67 eV, as in HSE06. The band gap in HSE06 is 0.64 eV, and without phonons nothing is absorbed between the two.", "The transition across r²SCAN's least direct gap is weak: its Kane energy 2|p|²/m is 0.90 eV, as a mean over polarisations (0.00 along a, 0.20 along b and 2.5 along c). No transition at that point up to 3.0 eV higher has a mean Kane energy of 1 eV. But absorption is strong just above that gap, so the transition across the least direct gap doesn't describe the edge.", "Some polarisation reaches 1 per μm at 0.67 eV, and at 0.78 eV all of them do, a spread of 0.11 eV. By axis, it is first reached at 0.78 eV along a, 0.67 eV along b and 0.67 eV along c.", "Up to 8 eV, the mean ε₂, smoothed by 0.1 eV, has 5 peaks, of which the lowest in energy and the most prominent are 28 at 0.9 eV, 20 at 1.9 eV, 5.2 at 4.7 eV and 3.4 at 6.3 eV.", "Light of 589 nm lies above the direct gap, so the index there is the real part of a complex one, which we haven't tested and which can change fast with the wavelength. The mean index doesn't rise from 656 nm to 486, where it is 2.95 and 2.00, so it has no Abbe number.", "The mean indices, the absorption, its onsets and the efficiency are from n and k averaged over the three principal polarisations, whose permittivities are the eigenvalues of the complex tensor. The electronic permittivity is the mean of those eigenvalues in the static limit, and so needn't be the mean index squared. At 589 nm the three polarisations have indices of 1.99, 2.19 and 2.65, and coefficients 4πk/λ of 28, 93 and 6.1 per μm. Where the polarisations differ much, a real film or powder can be far from their mean, depending on its grains' size and orientation. Strong transitions at lower photon energies push at least one polarisation's ε₁ near or below zero there. Local fields and those transitions' lifetimes would move and weaken that resonance, so the values at this wavelength are only rough.", "Sunlight (AM1.5G) offers 61.2 mA/cm² above the band gap of 0.64 eV, of which a film 500 nm thick on a mirror, with no reflection at its front, absorbs 61.1. With only the radiative loss of a perfect absorber with that gap, a film's efficiency would be 20.5%.", "The remaining notes are on the crystal's structure and ground state.", "Without a U, the gap in r²SCAN of a compound with moments on an open d shell can be several times too narrow."]}, "run_times": {"this_property": ["HSE06 single point with band energies (16 atoms, 32 k-points, bands at 4 k-points, spin-polarised): 1.9 min on 16 vCPUs (Intel Xeon).", "PBEsol+U single point, 2 runs (16 atoms, 12 k-points, spin-polarised): 13 to 18 s each on 4 vCPUs (Intel Xeon).", "PBEsol+U search for the lowest filling of the orbitals (16 atoms, 12 k-points, spin-polarised, light settings): 22 s on 4 vCPUs (Intel Xeon).", "HSE06 single point (16 atoms, 32 k-points, spin-polarised): 44 s on 16 vCPUs (Intel Xeon).", "r²SCAN single point with independent-particle optics (16 atoms, 120 k-points, 60-point k-mesh for the optics, 177 bands, k·p interpolation between the k-points, spin-polarised): 97 s on 16 vCPUs (Intel Xeon).", "r²SCAN single point with independent-particle optics (16 atoms, 120 k-points, 1 k-point for the optics, 40 empty bands, spin-polarised): 51 s on 16 vCPUs (Intel Xeon).", "Together these used 85 vCPU-minutes."]}}